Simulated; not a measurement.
{"film": "amorphous Ga–Zn oxide (Ga:Zn = 1:1)", "defect": "one or two trapped holes", "method": "Plane-wave PAW DFT in our DFT code, at the one k-point (¼, ¼, ¼) and at the film's own fixed lattice. r²SCAN found the structures, with the middle of a smooth cutoff at 330 eV in the searches and then at 540 eV. HSE06, DD-PBE0 and HISS are single points at those structures, at 510 eV. DD-PBE0 has 1/ε∞ = 0.306 of exact exchange, by the film's calculated ε∞, and HISS is a double range-separated hybrid. An even number of electrons was relaxed without spin, and then tested for a lower magnetic state in r²SCAN, but not in the hybrids. \"HSE06, relaxed\" is no single point, but has each structure converged again in HSE06. At each charge DFT relaxed starting structures about the site. Where a first round of those gave a form of the wanted sort, with an even number of electrons, a learned potential proposed more. The lowest form of that sort was taken, which needn't be the lowest in the cell. Where hops were searched, it then settled, step by step, into any lower minimum that it reaches with its charge kept, either over less than 0.2 eV or, if that minimum is no hop away, by a way no higher than its lowest hop. The film wasn't annealed about it. No atom comes or goes, and charge 0 is the perfect film. At +2 two O are bonded, as a peroxide. The first starts lay within about 3.5 Å of the chosen O, and were followed wherever they relaxed to. At +1 one hole is trapped, within 4.2 Å of the chosen O, and may lie on other atoms. A single hole counts as trapped if two atoms have at least 0.45 of its spin in r²SCAN, by Hirshfeld's moments. r²SCAN tends to spread a hole, and to distort the film too little about it. It may find none where a hybrid would, and the hybrids' single points may bind one too weakly. That, or a missed form, would make the correlation energy U too low. So a hole was also relaxed in HSE06 directly, with the metals pushed back from one O near the defect, and the spin set there. It began from r²SCAN's lowest minimum, or from the form with no hole, and r²SCAN's starts may include its result. In \"HSE06, relaxed\", levels and comparisons between sites take the lower of the two forms, unless that hole went over 4.2 Å away. Where it's over 0.1 eV the lower, those comparisons leave out the other methods' values that involve this charge, as a film's means always do. They leave out those values in every method where HSE06's hole didn't stay at the defect, and r²SCAN's lies over 0.2 eV above one that spread or went elsewhere. A formation energy has the Fermi level at the same method's conduction edge and has Kumagai and Oba's correction for a charge's images. A level (q/q′) is the Fermi level at which those charges' lowest forms tie. Unless they say otherwise, levels are counted from the same method's conduction edge in the perfect cell, with its atoms at rest, so a positive one is in the band. The valence edge is that cell's highest filled level, and a level under it means that the holes would rather be in the band. Two charges' forms may lie at different places, and what is calculated from both then includes the energy of that move. A site that has no such form, as one that traps nothing, has no value. Two sites that lead to one form count once. Each quantity is over the sites that have it in all the methods shown, if there are at least four, and a method that lacks over a fifth of its sites isn't shown. Any groups are by the metals about the defect's anion, or for a level or a filling about the O that was taken out.", "film's_making": "The film is modelled by 8 cubic, periodic and stoichiometric cells of 162 atoms, with no surface and no hydrogen of their own. A learned potential cooled each from a melt, at 10 K/ps from 1,900 to 700 K, at no pressure. r²SCAN relaxed the cells to zero pressure, though a cube keeps a shear stress of about 1 GPa, and aged them: it put a vacancy (neutral, and +2) or a proton at each O, or a hydride beside each metal atom, relaxed, undid that and relaxed again, and kept any form that was over 0.04 eV lower with no O–O or metal–metal bond. A wider search can still find lower ones. A sputtered or ALD film isn't made so, and its structure may differ.", "known_errors": {"levels": "At 30 sites of ten such defects in three compositions, r²SCAN's search was repeated with up to twice the starts and other random shakes. Of their 55 forms, 51 kept their energy within 0.05 eV. The other four differed by 0.3 to 0.5 eV (20 to 35% of r²SCAN's mean gap), two each way, so a search can miss a lower form. In cells four times as large, relaxed again in r²SCAN at the lower cutoff and with no new search, 55 formation energies moved by 0.13 eV, and 39 levels by 0.12 (root mean squares; both about 9% of that gap). Those of charged added O, of two holes and of two trapped electrons moved by up to 0.5. One lone hole spread further there. At the same structures, 16 r²SCAN levels differed in VASP by 0.04 eV, and 47 formation energies by 0.08 (root mean squares; 3 and 6% of that gap). From each method's conduction edge, 27 two-electron levels of added O, and of N, F or Cl in an O's place, lay on average 0.60 eV higher in r²SCAN than in the RPA with G₀W₀'s edge, and 0.42 higher in HSE06 (20 and 14% of G₀W₀'s gap). DD-PBE0's and HISS's differed from the RPA's by 2 and 4% of it (root mean squares)."}, "lab_check": {"levels": "No energy or level of this defect in an amorphous film was compared with a measurement, so those and their trends with composition are unchecked. We found no sound measured energy of a peroxide of In, Ga or Zn. In crystals, the enthalpies of making Li₂O₂, SrO₂ and BaO₂ from their metals' oxides and O₂ were compared with measured ones, at 298 K and with r²SCAN's harmonic modes. HSE06's were too high by 0.29 eV for each added O (a root mean square; 49% of their size), which misses our bar of 0.2 eV, DD-PBE0's by 49%, HISS's by 41% and r²SCAN's by 27%. HSE06's changes between metals were off by 17% of the measured changes, within our bar of 50%. In crystalline β-Ga₂O₃ a spin resonance is put down to a hole that traps itself on one O, though that is disputed. r²SCAN's search found none there, which is a miss. HSE06's direct relaxation was added after that, and so doesn't count, but traps one, with its level 0.14 eV (3% of the gap) over the valence edge. HSE06's gap of amorphous InGaZnO₄ is 21% under measured ones, and DD-PBE0's and HISS's are 8 to 9% over."}, "density_g/cm³": 5.17, "sites": "8 in 8 cells, each an O that was chosen for having the largest share of its cell's highest filled level in r²SCAN", "mean_gap_eV": {"r²SCAN": 1.71, "HSE06": 2.94, "DD-PBE0": 4.21, "HISS": 3.86, "HSE06, relaxed": 2.97}, "sites_with_a_form_from_r²SCAN's_search,_by_charge": {"+2": 8, "+1": 4}, "the level (+2/0) from the conduction edge, in eV": {"sites": 8, "mean": {"r²SCAN": -1.95, "HSE06": -2.21, "DD-PBE0": -2.76, "HISS": -2.67, "HSE06, relaxed": -2.22}, "standard_deviation": {"r²SCAN": 0.23, "HSE06": 0.24, "DD-PBE0": 0.24, "HISS": 0.24, "HSE06, relaxed": 0.24}, "least": {"r²SCAN": -2.18, "HSE06": -2.44, "DD-PBE0": -2.99, "HISS": -2.94, "HSE06, relaxed": -2.45}, "most": {"r²SCAN": -1.55, "HSE06": -1.79, "DD-PBE0": -2.33, "HISS": -2.22, "HSE06, relaxed": -1.8}}, "the level (+2/+1) from the conduction edge, in eV": {"sites": 8, "mean": {"HSE06, relaxed": -1.9}, "standard_deviation": {"HSE06, relaxed": 0.36}, "least": {"HSE06, relaxed": -2.37}, "most": {"HSE06, relaxed": -1.52}}, "the level (+1/0) from the conduction edge, in eV": {"sites": 8, "mean": {"HSE06, relaxed": -2.54}, "standard_deviation": {"HSE06, relaxed": 0.27}, "least": {"HSE06, relaxed": -2.98}, "most": {"HSE06, relaxed": -2.02}}, "the level (+2/0) over the valence edge, in eV": {"sites": 8, "mean": {"r²SCAN": -0.24, "HSE06": 0.73, "DD-PBE0": 1.45, "HISS": 1.19, "HSE06, relaxed": 0.75}, "standard_deviation": {"r²SCAN": 0.19, "HSE06": 0.21, "DD-PBE0": 0.21, "HISS": 0.22, "HSE06, relaxed": 0.21}, "least": {"r²SCAN": -0.52, "HSE06": 0.43, "DD-PBE0": 1.16, "HISS": 0.9, "HSE06, relaxed": 0.44}, "most": {"r²SCAN": 0.05, "HSE06": 1.07, "DD-PBE0": 1.82, "HISS": 1.58, "HSE06, relaxed": 1.1}}, "the level (+2/+1) over the valence edge, in eV": {"sites": 8, "mean": {"HSE06, relaxed": 1.07}, "standard_deviation": {"HSE06, relaxed": 0.4}, "least": {"HSE06, relaxed": 0.5}, "most": {"HSE06, relaxed": 1.61}}, "the level (+1/0) over the valence edge, in eV": {"sites": 8, "mean": {"HSE06, relaxed": 0.43}, "standard_deviation": {"HSE06, relaxed": 0.13}, "least": {"HSE06, relaxed": 0.21}, "most": {"HSE06, relaxed": 0.59}}, "the correlation energy U, which is the second electron's level less the first's, in eV": {"sites": 8, "mean": {"HSE06, relaxed": -0.64}, "standard_deviation": {"HSE06, relaxed": 0.42}, "least": {"HSE06, relaxed": -1.34}, "most": {"HSE06, relaxed": -0.12}}, "the formation energy at charge +2, in eV": {"sites": 8, "mean": {"r²SCAN": 3.91, "HSE06": 4.42, "DD-PBE0": 5.51, "HISS": 5.35, "HSE06, relaxed": 4.43}, "standard_deviation": {"r²SCAN": 0.47, "HSE06": 0.47, "DD-PBE0": 0.48, "HISS": 0.49, "HSE06, relaxed": 0.48}, "least": {"r²SCAN": 3.1, "HSE06": 3.59, "DD-PBE0": 4.65, "HISS": 4.44, "HSE06, relaxed": 3.6}, "most": {"r²SCAN": 4.36, "HSE06": 4.88, "DD-PBE0": 5.98, "HISS": 5.88, "HSE06, relaxed": 4.9}}, "the formation energy at charge +1, in eV": {"sites": 8, "mean": {"HSE06, relaxed": 2.54}, "standard_deviation": {"HSE06, relaxed": 0.27}, "least": {"HSE06, relaxed": 2.02}, "most": {"HSE06, relaxed": 2.98}}}